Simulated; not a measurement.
{"formula": "Li4(BH4)(NH2)3", "space_group": "I2_13", "property": "band gap", "method": {"name": "HSE06, without phonons or spin–orbit coupling, but for the values that name the coupling", "program": "dft"}, "caution": "The crystal's structure or ground state is in some doubt; see the notes after the results.", "values": {"band_gap_eV": 5.23, "gap_type": "indirect", "valence_top_at": "H", "conduction_bottom_at": "Γ", "least_direct_gap_eV": 5.3, "least_direct_gap_at": "Γ", "band_gap_with_spin_orbit_eV": 5.23}, "structure": {"cell": {"a": 10.472}, "sites": [["Li", "8a", 0.267, 0.267, 0.267], ["Li", "12b", 0.7304, 0, 0.25], ["Li", "12b", 0.9676, 0, 0.25], ["B", "8a", 0.1385, 0.1385, 0.1385], ["N", "24c", 0.1104, 0.3675, 0.8475], ["H", "8a", 0.0713, 0.0713, 0.0713], ["H", "24c", 0.0547, 0.4468, 0.8568], ["H", "24c", 0.0721, 0.3346, 0.3689], ["H", "24c", 0.1056, 0.1324, 0.2501]], "relaxed_in": "r²SCAN", "starting_structure": "a measured one from the Crystallography Open Database"}, "ground_state": {"method": "r²SCAN", "program": "dft", "energy_above_hull_meV_per_atom": 5, "band_gap_eV": 4.25, "magnetic_order": "none"}, "notes_on_the_results": {"notes": ["Spin–orbit coupling doesn't change the gap in r²SCAN on this structure, and so is taken not to change HSE06's.", "The remaining notes are on the crystal's structure and ground state.", "Its volume ends 6% smaller than in the measured structure from which it began, which is beyond the usual error."], "on_the_method": {"known_error": "In our tests on crystals other than halides to which it gave 4 to 6 eV, HSE06 missed 14 measured band gaps by 0.4 eV on average, nearly always too narrow, and 28 edges of absorption by as much, either way."}}, "run_times": {"this_property": ["HSE06 single point with band energies (72 atoms, 2×2×2 k-mesh, bands at 1 k-point): 25 s on 16 vCPUs (AMD EPYC).", "r²SCAN+SOC single point with band energies (72 atoms, 3×3×3 k-mesh, with a search for the band edges over many further k-points): 56 s on 16 vCPUs (AMD EPYC).", "Together these used 22 vCPU-minutes.", "Of these, the runs added for a study of the band edges with spin–orbit coupling (methods run: r²SCAN+SOC) used 15 vCPU-minutes.", "A calculation may also rest on runs that weren't added for it."]}}